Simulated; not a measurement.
{"material": "amorphous Ga₀.₈Si₀.₂O₁.₁₆N₀.₂₉ on GaN", "family": "amorphous insulators on GaN and silicon carbide", "design": {"channel": "GaN", "host": "Ga", "guest": "Si", "share": 0.2, "nitrogen": 0.2}, "what": "one periodic stack of amorphous Ga₀.₈Si₀.₂O₁.₁₆N₀.₂₉ and GaN(0001), with two interfaces", "formula": "Ga164H18N138O70Si11", "method": "Quenched from the melt with the learned potential PET-MAD, and partly relaxed in r²SCAN with the channel's inner planes held. The barriers use this stack's line-up, HSE06 edges for the channel, and dielectric-dependent PBE0 edges for the vibrating glass. The channel is two mirrored halves, whose backs are capped with hydrogen and face each other across a gap.", "check_against_measurements": {"summary": "Barriers for holes were compared with 18 photoemission values from three groups, mostly of simple oxides on GaN. A change of insulator within one group's values was 0.63 eV off, against 1.03 eV for predicting no change, but among the metal oxides alone it was hardly better than predicting no change. Barriers for electrons failed the same check (1.6 eV off, no better than no change), and oxynitrides, the interface's own dipole and the other properties are unchecked.", "properties": {"barrier for holes": {"bar": "missed, with an error in a change of 0.63 eV, where 0.5 was allowed and predicting no change gives 1.03", "least_change_taken_as_resolved": "0.65 eV"}}, "failed": {"barrier for electrons": "an error in a change of 1.63 eV, against a bar of 0.50 and 1.60 for predicting no change"}}, "known_limit": "Against 12 measured cases on GaN and SiC, ten of this method's conduction edges were within about 0.8 eV, as often high as low. MgO's was about 3 eV too low, and that of an oxide of Al and Ti 1.5 eV too high. So a change in the barrier for electrons between insulators was no better than predicting none.", "caveats": ["By our own rule, a cell is partly crystallised if its cations' strongest Bragg peak is over half a perfect crystal's. Glassy ones have 0.15 to 0.4 of it, and some lie between.", "The hybrid's gaps of these glasses can miss those of real films by about 2 eV either way. Silica's is 9.9 eV against a measured 8.9 (Afanas'ev and Stesmans, 2000), and MgO's barriers on GaN are 2.3 eV for holes and 0.1 for electrons, against a measured 1.2 and 2.8 (Supardan and colleagues, 2019)."], "against_photoemission": "This very pair wasn't compared. In the check's Ga₂O₃ on GaN, the insulator's conduction edge over the channel's valence edge is 0.38 eV below one group's measured value, and the barrier for holes is within 0.1 eV of one group's measured value. Nitrogen moves the valence edge, and this design may miss by another amount.", "quench_ps": 13.8, "partly_crystallised": false, "strongest_bragg_peak_of_the_cations": 0.192, "barriers_ev": {"electrons": 1.121, "holes": 0.076}, "r2scan_gap_at_one_k_point_ev": 1.187, "largest_force_left_ev_angstrom": 0.317, "structure_from_learned_potential": {"lattice_angstrom": [[9.567, 5.524, 0.0], [-9.567, 5.524, 0.0], [0.0, 0.0, 48.171]], "sites_fractional": [["Ga", 1.0, 0.5016, 0.5807], ["Ga", 0.1716, 0.8336, 0.5819], ["Ga", 0.0, 0.9965, 0.5806], ["Ga", 0.1678, 0.333, 0.5841], ["Ga", 0.3311, 0.6656, 0.5845], ["Ga", 0.3358, 0.1631, 0.583], ["Ga", 0.5001, 0.4977, 0.5827], ["Ga", 0.6594, 0.8255, 0.5856], ["Ga", 0.5057, 0.0021, 0.5789], ["Ga", 0.6669, 0.3381, 0.5795], ["Ga", 0.8346, 0.6694, 0.5797], ["Ga", 0.8357, 0.1734, 0.5823], ["N", 0.1677, 0.6661, 0.569], ["N", 0.336, 0.9999, 0.5685], ["N", 0.1687, 0.1671, 0.5699], ["N", 0.3329, 0.5002, 0.5702], ["N", 0.4974, 0.8298, 0.5696], ["N", 0.4961, 0.3304, 0.5683], ["N", 0.6647, 0.6649, 0.569], ["N", 0.8291, 0.9987, 0.5717], ["N", 0.6715, 0.1722, 0.5679], ["N", 0.8356, 0.5021, 0.5676], ["N", 0.0053, 0.8339, 0.568], ["N", 0.0035, 0.3348, 0.5695], ["Ga", 0.1676, 0.6669, 0.5285], ["Ga", 0.3331, 0.0003, 0.5281], ["Ga", 0.1678, 0.1677, 0.5289], ["Ga", 0.3331, 0.5002, 0.5293], ["Ga", 0.4993, 0.8313, 0.5289], ["Ga", 0.4987, 0.333, 0.5281], ["Ga", 0.6656, 0.6663, 0.5286], ["Ga", 0.8316, 0.9991, 0.5294], ["Ga", 0.6678, 0.1678, 0.5276], ["Ga", 0.834, 0.5005, 0.5276], ["Ga", 0.0012, 0.8333, 0.5278], ["Ga", 0.001, 0.3334, 0.5286], ["N", 0.0, 0.5, 0.5153], ["N", 0.1667, 0.8333, 0.5153], ["N", 0.0, 0.0, 0.5153], ["N", 0.1667, 0.3333, 0.5153], ["N", 0.3333, 0.6667, 0.5153], ["N", 0.3333, 0.1667, 0.5153], ["N", 0.5, 0.5, 0.5153], ["N", 0.6667, 0.8333, 0.5153], ["N", 0.5, 0.0, 0.5153], ["N", 0.6667, 0.3333, 0.5153], ["N", 0.8333, 0.6667, 0.5153], ["N", 0.8333, 0.1667, 0.5153], ["Ga", 0.0, 0.5, 0.4746], ["Ga", 0.1667, 0.8333, 0.4746], ["Ga", 0.0, 0.0, 0.4746], ["Ga", 0.1667, 0.3333, 0.4746], ["Ga", 0.3333, 0.6667, 0.4746], ["Ga", 0.3333, 0.1667, 0.4746], ["Ga", 0.5, 0.5, 0.4746], ["Ga", 0.6667, 0.8333, 0.4746], ["Ga", 0.5, 0.0, 0.4746], ["Ga", 0.6667, 0.3333, 0.4746], ["Ga", 0.8333, 0.6667, 0.4746], ["Ga", 0.8333, 0.1667, 0.4746], ["N", 0.1667, 0.6667, 0.4613], ["N", 0.3333, 1.0, 0.4613], ["N", 0.1667, 0.1667, 0.4613], ["N", 0.3333, 0.5, 0.4613], ["N", 0.5, 0.8333, 0.4613], ["N", 0.5, 0.3333, 0.4613], ["N", 0.6667, 0.6667, 0.4613], ["N", 0.8333, 1.0, 0.4613], ["N", 0.6667, 0.1667, 0.4613], ["N", 0.8333, 0.5, 0.4613], ["N", 0.0, 0.8333, 0.4613], ["N", 1.0, 0.3333, 0.4613], ["Ga", 0.1667, 0.6667, 0.4207], ["Ga", 0.3333, 1.0, 0.4207], ["Ga", 0.1667, 0.1667, 0.4207], ["Ga", 0.3333, 0.5, 0.4207], ["Ga", 0.5, 0.8333, 0.4207], ["Ga", 0.5, 0.3333, 0.4207], ["Ga", 0.6667, 0.6667, 0.4207], ["Ga", 0.8333, 1.0, 0.4207], ["Ga", 0.6667, 0.1667, 0.4207], ["Ga", 0.8333, 0.5, 0.4207], ["Ga", 0.0, 0.8333, 0.4207], ["Ga", 1.0, 0.3333, 0.4207], ["N", 0.0, 0.5, 0.4074], ["N", 0.1667, 0.8333, 0.4074], ["N", 0.0, 0.0, 0.4074], ["N", 0.1667, 0.3333, 0.4074], ["N", 0.3333, 0.6667, 0.4074], ["N", 0.3333, 0.1667, 0.4074], ["N", 0.5, 0.5, 0.4074], ["N", 0.6667, 0.8333, 0.4074], ["N", 0.5, 0.0, 0.4074], ["N", 0.6667, 0.3333, 0.4074], ["N", 0.8333, 0.6667, 0.4074], ["N", 0.8333, 0.1667, 0.4074], ["Ga", 0.0, 0.5, 0.3668], ["Ga", 0.1667, 0.8333, 0.3668], ["Ga", 0.0, 0.0, 0.3668], ["Ga", 0.1667, 0.3333, 0.3668], ["Ga", 0.3333, 0.6667, 0.3668], ["Ga", 0.3333, 0.1667, 0.3668], ["Ga", 0.5, 0.5, 0.3668], ["Ga", 0.6667, 0.8333, 0.3668], ["Ga", 0.5, 0.0, 0.3668], ["Ga", 0.6667, 0.3333, 0.3668], ["Ga", 0.8333, 0.6667, 0.3668], ["Ga", 0.8333, 0.1667, 0.3668], ["N", 0.1667, 0.6667, 0.3535], ["N", 0.3333, 1.0, 0.3535], ["N", 0.1667, 0.1667, 0.3535], ["N", 0.3333, 0.5, 0.3535], ["N", 0.5, 0.8333, 0.3535], ["N", 0.5, 0.3333, 0.3535], ["N", 0.6667, 0.6667, 0.3535], ["N", 0.8333, 1.0, 0.3535], ["N", 0.6667, 0.1667, 0.3535], ["N", 0.8333, 0.5, 0.3535], ["N", 0.0, 0.8333, 0.3535], ["N", 1.0, 0.3333, 0.3535], ["H", 0.3333, 1.0, 0.3323], ["H", 0.1667, 0.1667, 0.3323], ["H", 0.3333, 0.5, 0.3323], ["H", 0.5, 0.8333, 0.3323], ["H", 0.6667, 0.6667, 0.3323], ["H", 0.6667, 0.1667, 0.3323], ["H", 0.8333, 0.5, 0.3323], ["H", 0.0, 0.8333, 0.3323], ["H", 1.0, 0.3333, 0.3323], ["Ga", 0.9998, 0.5, 0.0032], ["Ga", 0.1608, 0.8292, 0.0014], ["Ga", 0.0009, 0.9938, 0.0007], ["Ga", 0.1675, 0.33, 0.0023], ["Ga", 0.3278, 0.6644, 0.9999], ["Ga", 0.3347, 0.1641, 0.0004], ["Ga", 0.4977, 0.5008, 0.9992], ["Ga", 0.6659, 0.8312, 0.0002], ["Ga", 0.499, 0.0002, 0.9996], ["Ga", 0.6711, 0.3316, 0.9989], ["Ga", 0.829, 0.6652, 0.9971], ["Ga", 0.8318, 0.1612, 0.0013], ["N", 0.1665, 0.6657, 0.0148], ["N", 0.3312, 0.9957, 0.013], ["N", 0.1678, 0.1629, 0.0142], ["N", 0.3322, 0.5013, 0.0135], ["N", 0.497, 0.8312, 0.0119], ["N", 0.5023, 0.3336, 0.012], ["N", 0.665, 0.6655, 0.0129], ["N", 0.834, 0.9966, 0.0134], ["N", 0.6658, 0.164, 0.0138], ["N", 0.832, 0.5009, 0.0131], ["N", 0.9938, 0.8252, 0.0139], ["N", 0.9986, 0.3299, 0.0135], ["Ga", 0.1674, 0.6669, 0.0548], ["Ga", 0.3333, 0.9995, 0.0539], ["Ga", 0.1669, 0.1656, 0.0543], ["Ga", 0.334, 0.5009, 0.054], ["Ga", 0.4997, 0.8332, 0.0534], ["Ga", 0.5007, 0.3338, 0.0532], ["Ga", 0.6671, 0.6665, 0.0535], ["Ga", 0.8337, 0.9994, 0.054], ["Ga", 0.6664, 0.1668, 0.054], ["Ga", 0.8323, 0.5008, 0.0537], ["Ga", 0.9984, 0.8315, 0.054], ["Ga", 0.9997, 0.3325, 0.0544], ["N", 0.0, 0.5, 0.0672], ["N", 0.1667, 0.8333, 0.0672], ["N", 0.0, 0.0, 0.0672], ["N", 0.1667, 0.3333, 0.0672], ["N", 0.3333, 0.6667, 0.0672], ["N", 0.3333, 0.1667, 0.0672], ["N", 0.5, 0.5, 0.0672], ["N", 0.6667, 0.8333, 0.0672], ["N", 0.5, 0.0, 0.0672], ["N", 0.6667, 0.3333, 0.0672], ["N", 0.8333, 0.6667, 0.0672], ["N", 0.8333, 0.1667, 0.0672], ["Ga", 0.0, 0.5, 0.1078], ["Ga", 0.1667, 0.8333, 0.1078], ["Ga", 0.0, 0.0, 0.1078], ["Ga", 0.1667, 0.3333, 0.1078], ["Ga", 0.3333, 0.6667, 0.1078], ["Ga", 0.3333, 0.1667, 0.1078], ["Ga", 0.5, 0.5, 0.1078], ["Ga", 0.6667, 0.8333, 0.1078], ["Ga", 0.5, 0.0, 0.1078], ["Ga", 0.6667, 0.3333, 0.1078], ["Ga", 0.8333, 0.6667, 0.1078], ["Ga", 0.8333, 0.1667, 0.1078], ["N", 0.1667, 0.6667, 0.1211], ["N", 0.3333, 1.0, 0.1211], ["N", 0.1667, 0.1667, 0.1211], ["N", 0.3333, 0.5, 0.1211], ["N", 0.5, 0.8333, 0.1211], ["N", 0.5, 0.3333, 0.1211], ["N", 0.6667, 0.6667, 0.1211], ["N", 0.8333, 1.0, 0.1211], ["N", 0.6667, 0.1667, 0.1211], ["N", 0.8333, 0.5, 0.1211], ["N", 0.0, 0.8333, 0.1211], ["N", 1.0, 0.3333, 0.1211], ["Ga", 0.1667, 0.6667, 0.1617], ["Ga", 0.3333, 1.0, 0.1617], ["Ga", 0.1667, 0.1667, 0.1617], ["Ga", 0.3333, 0.5, 0.1617], ["Ga", 0.5, 0.8333, 0.1617], ["Ga", 0.5, 0.3333, 0.1617], ["Ga", 0.6667, 0.6667, 0.1617], ["Ga", 0.8333, 1.0, 0.1617], ["Ga", 0.6667, 0.1667, 0.1617], ["Ga", 0.8333, 0.5, 0.1617], ["Ga", 0.0, 0.8333, 0.1617], ["Ga", 1.0, 0.3333, 0.1617], ["N", 0.0, 0.5, 0.175], ["N", 0.1667, 0.8333, 0.175], ["N", 0.0, 0.0, 0.175], ["N", 0.1667, 0.3333, 0.175], ["N", 0.3333, 0.6667, 0.175], ["N", 0.3333, 0.1667, 0.175], ["N", 0.5, 0.5, 0.175], ["N", 0.6667, 0.8333, 0.175], ["N", 0.5, 0.0, 0.175], ["N", 0.6667, 0.3333, 0.175], ["N", 0.8333, 0.6667, 0.175], ["N", 0.8333, 0.1667, 0.175], ["Ga", 0.0, 0.5, 0.2157], ["Ga", 0.1667, 0.8333, 0.2157], ["Ga", 0.0, 0.0, 0.2157], ["Ga", 0.1667, 0.3333, 0.2157], ["Ga", 0.3333, 0.6667, 0.2157], ["Ga", 0.3333, 0.1667, 0.2157], ["Ga", 0.5, 0.5, 0.2157], ["Ga", 0.6667, 0.8333, 0.2157], ["Ga", 0.5, 0.0, 0.2157], ["Ga", 0.6667, 0.3333, 0.2157], ["Ga", 0.8333, 0.6667, 0.2157], ["Ga", 0.8333, 0.1667, 0.2157], ["N", 0.1667, 0.6667, 0.229], ["N", 0.3333, 1.0, 0.229], ["N", 0.1667, 0.1667, 0.229], ["N", 0.3333, 0.5, 0.229], ["N", 0.5, 0.8333, 0.229], ["N", 0.5, 0.3333, 0.229], ["N", 0.6667, 0.6667, 0.229], ["N", 0.8333, 1.0, 0.229], ["N", 0.6667, 0.1667, 0.229], ["N", 0.8333, 0.5, 0.229], ["N", 0.0, 0.8333, 0.229], ["N", 1.0, 0.3333, 0.229], ["H", 0.3333, 1.0, 0.2501], ["H", 0.1667, 0.1667, 0.2501], ["H", 0.3333, 0.5, 0.2501], ["H", 0.5, 0.8333, 0.2501], ["H", 0.6667, 0.6667, 0.2501], ["H", 0.6667, 0.1667, 0.2501], ["H", 0.8333, 0.5, 0.2501], ["H", 0.0, 0.8333, 0.2501], ["H", 1.0, 0.3333, 0.2501], ["Ga", 0.3261, 0.4801, 0.9451], ["O", 0.475, 0.3203, 0.6761], ["N", 0.0889, 0.6731, 0.9163], ["O", 0.6803, 0.3866, 0.7219], ["O", 0.2877, 0.6253, 0.6228], ["Ga", 0.7402, 0.7787, 0.9367], ["N", 0.4464, 0.0238, 0.7881], ["O", 0.2182, 0.8347, 0.6199], ["N", 0.8765, 0.233, 0.8267], ["O", 0.7092, 0.0175, 0.6535], ["Si", 0.8942, 0.2655, 0.7907], ["Ga", 0.5441, 0.9558, 0.81], ["Ga", 0.8486, 0.4372, 0.7399], ["O", 0.9662, 0.4429, 0.7984], ["O", 0.87, 0.9282, 0.8513], ["N", 0.1577, 0.3179, 0.6252], ["O", 0.0191, 0.7209, 0.6597], ["O", 0.4579, 0.5774, 0.8563], ["Ga", 0.7984, 0.4666, 0.7996], ["O", 0.4204, 0.6254, 0.8066], ["Ga", 0.7092, 0.2279, 0.8422], ["N", 0.6206, 0.0257, 0.8484], ["O", 0.5138, 0.02, 0.9606], ["O", 0.8733, 0.6936, 0.8578], ["O", 0.9879, 0.5088, 0.62], ["O", 0.4613, 0.4565, 0.6205], ["O", 0.4561, 0.4304, 0.7235], ["Ga", 0.499, 0.1727, 0.9425], ["O", 0.025, 0.9869, 0.6184], ["O", 0.1921, 0.8179, 0.7545], ["Ga", 0.3454, 0.3045, 0.7584], ["Si", 0.0676, 0.1511, 0.6906], ["O", 0.6786, 0.9256, 0.7961], ["O", 0.5038, 0.1065, 0.9049], ["Ga", 0.7765, 0.6799, 0.8887], ["N", 0.8197, 0.8046, 0.6691], ["Si", 0.2129, 0.9859, 0.8497], ["N", 0.6317, 0.3142, 0.8181], ["O", 0.9456, 0.3561, 0.915], ["Si", 0.4677, 0.2907, 0.8338], ["O", 0.7495, 0.32, 0.8756], ["Ga", 0.9567, 0.8368, 0.6432], ["O", 0.1033, 0.168, 0.9173], ["O", 0.5234, 0.3361, 0.7664], ["O", 0.966, 0.1642, 0.8772], ["Ga", 0.1698, 0.1498, 0.6347], ["Ga", 0.6357, 0.5185, 0.742], ["Si", 0.9084, 0.8184, 0.8357], ["Ga", 0.5313, 0.9559, 0.6959], ["N", 0.0606, 0.5415, 0.8643], ["O", 0.5212, 0.3394, 0.9231], ["O", 0.0959, 0.5095, 0.666], ["Ga", 0.0036, 0.0225, 0.8909], ["O", 0.6679, 0.3902, 0.6163], ["Ga", 0.9204, 0.4822, 0.8911], ["O", 0.3922, 0.77, 0.8886], ["O", 0.6154, 0.6671, 0.9065], ["Ga", 0.5016, 0.3214, 0.6371], ["N", 0.8092, 0.6651, 0.9569], ["O", 0.2798, 0.6381, 0.9602], ["Ga", 0.83, 0.0711, 0.8489], ["N", 0.9419, 0.0637, 0.7171], ["Ga", 0.866, 0.1953, 0.7103], ["N", 0.2677, 0.4778, 0.9095], ["Ga", 0.652, 0.3004, 0.6888], ["Si", 0.14, 0.6453, 0.9484], ["O", 0.6051, 0.7688, 0.621], ["Ga", 0.5711, 0.2113, 0.7816], ["Si", 0.4169, 0.6055, 0.7731], ["O", 0.784, 0.5279, 0.9058], ["O", 0.0321, 0.9837, 0.9639], ["O", 0.7585, 0.2552, 0.7731], ["O", 0.4363, 0.9289, 0.7283], ["Ga", 0.6735, 0.8342, 0.6553], ["O", 0.6714, 0.8564, 0.9614], ["Ga", 0.3303, 0.4943, 0.6377], ["Ga", 0.0139, 0.3405, 0.6441], ["O", 0.3451, 0.1243, 0.8338], ["O", 0.6823, 0.1454, 0.7025], ["N", 0.341, 0.1494, 0.6242], ["Ga", 0.7904, 0.8601, 0.7062], ["Si", 0.3865, 0.3855, 0.6932], ["O", 0.2645, 0.878, 0.8592], ["Ga", 0.1689, 0.1491, 0.9499], ["O", 0.0771, 0.9034, 0.8277], ["N", 0.901, 0.8463, 0.9115], ["Ga", 0.7316, 0.8028, 0.7845], ["N", 0.776, 0.6939, 0.7214], ["Ga", 0.8571, 0.6525, 0.6892], ["O", 0.8281, 0.2256, 0.6211], ["Ga", 0.079, 0.5359, 0.7047], ["Si", 0.3097, 0.7822, 0.7393], ["Ga", 0.428, 0.6158, 0.8907], ["O", 0.1599, 0.0358, 0.8757], ["O", 0.3834, 0.5014, 0.6734], ["O", 0.804, 0.737, 0.8104], ["O", 0.6186, 0.8448, 0.6937], ["Ga", 0.8336, 0.5227, 0.6341], ["O", 0.3338, 0.149, 0.9612], ["Si", 0.6753, 0.1211, 0.6377], ["Ga", 0.0219, 0.0754, 0.7564], ["O", 0.4176, 0.387, 0.8179], ["Ga", 0.5298, 0.9639, 0.8856], ["O", 0.7756, 0.4797, 0.6701], ["O", 0.494, 0.5248, 0.9613], ["O", 0.618, 0.21, 0.6546], ["O", 0.3109, 0.4449, 0.7657], ["Ga", 0.1447, 0.6649, 0.6417], ["N", 0.9579, 0.3744, 0.724], ["O", 0.506, 0.3447, 0.8648], ["O", 0.0078, 0.5007, 0.9637], ["N", 0.6886, 0.328, 0.9591], ["O", 0.8551, 0.6831, 0.6175], ["O", 0.1025, 0.0624, 0.6686], ["Ga", 0.3663, 0.9946, 0.6382], ["O", 0.1932, 0.3201, 0.9646], ["O", 0.2221, 0.2704, 0.7012], ["N", 0.211, 0.1148, 0.7606], ["Ga", 0.0891, 0.3175, 0.9016], ["O", 0.3997, 0.9245, 0.6686], ["O", 0.8248, 0.159, 0.9621], ["O", 0.9676, 0.1914, 0.7751], ["O", 0.9822, 0.2233, 0.6753], ["Ga", 0.2775, 0.9929, 0.7711], ["Ga", 0.6629, 0.0068, 0.9449], ["O", 0.9717, 0.6273, 0.7167], ["O", 0.6684, 0.9752, 0.909], ["O", 0.2475, 0.6732, 0.714], ["Ga", 0.5829, 0.2938, 0.8912], ["Ga", 0.0461, 0.4249, 0.8356], ["O", 0.5371, 0.0377, 0.6168], ["Ga", 0.9896, 0.7669, 0.9346], ["O", 0.1348, 0.7789, 0.9639], ["O", 0.5828, 0.6492, 0.765], ["Ga", 0.1999, 0.7148, 0.8803], ["Si", 0.3694, 0.4987, 0.8294], ["O", 0.3724, 0.715, 0.7616], ["O", 0.9082, 0.8822, 0.7641], ["Ga", 0.8566, 0.3302, 0.9479], ["Ga", 0.6788, 0.4826, 0.9412], ["O", 0.202, 0.413, 0.8316], ["Ga", 0.9265, 0.7289, 0.7474], ["N", 0.8166, 0.5525, 0.766]]}, "structure_after_r2scan": {"lattice_angstrom": [[9.567, 5.524, 0.0], [-9.567, 5.524, 0.0], [0.0, 0.0, 48.171]], "sites_fractional": [["Ga", 0.9995, 0.5024, 0.5809], ["Ga", 0.1728, 0.8345, 0.5821], ["Ga", 0.0003, 0.9965, 0.5809], ["Ga", 0.1672, 0.3331, 0.5846], ["Ga", 0.331, 0.6658, 0.5848], ["Ga", 0.3367, 0.1645, 0.5836], ["Ga", 0.5006, 0.4984, 0.5832], ["Ga", 0.6594, 0.8255, 0.5858], ["Ga", 0.5063, 0.0033, 0.5794], ["Ga", 0.6685, 0.3402, 0.5806], ["Ga", 0.834, 0.6699, 0.5802], ["Ga", 0.8358, 0.1742, 0.5828], ["N", 0.1681, 0.6666, 0.569], ["N", 0.3369, 0.0015, 0.5686], ["N", 0.1691, 0.1678, 0.57], ["N", 0.333, 0.5003, 0.5704], ["N", 0.4975, 0.8309, 0.5698], ["N", 0.4974, 0.3315, 0.5686], ["N", 0.6643, 0.6654, 0.569], ["N", 0.8297, 0.9996, 0.5718], ["N", 0.6721, 0.1737, 0.5681], ["N", 0.8355, 0.5033, 0.5676], ["N", 0.0057, 0.8339, 0.5681], ["N", 0.0034, 0.3354, 0.5697], ["Ga", 0.1677, 0.667, 0.5287], ["Ga", 0.3333, 0.0006, 0.5283], ["Ga", 0.1679, 0.1679, 0.5291], ["Ga", 0.3332, 0.5002, 0.5296], ["Ga", 0.4993, 0.8316, 0.5291], ["Ga", 0.499, 0.3331, 0.5285], ["Ga", 0.6655, 0.6663, 0.5288], ["Ga", 0.8316, 0.9993, 0.5296], ["Ga", 0.6679, 0.1682, 0.528], ["Ga", 0.8337, 0.5005, 0.5278], ["Ga", 0.0012, 0.8332, 0.5281], ["Ga", 0.0011, 0.3336, 0.5288], ["N", 0.0, 0.5, 0.5153], ["N", 0.1667, 0.8333, 0.5153], ["N", 0.0, 0.0, 0.5153], ["N", 0.1667, 0.3333, 0.5153], ["N", 0.3333, 0.6667, 0.5153], ["N", 0.3333, 0.1667, 0.5153], ["N", 0.5, 0.5, 0.5153], ["N", 0.6667, 0.8333, 0.5153], ["N", 0.5, 0.0, 0.5153], ["N", 0.6667, 0.3333, 0.5153], ["N", 0.8333, 0.6667, 0.5153], ["N", 0.8333, 0.1667, 0.5153], ["Ga", 0.0, 0.5, 0.4746], ["Ga", 0.1667, 0.8333, 0.4746], ["Ga", 0.0, 0.0, 0.4746], ["Ga", 0.1667, 0.3333, 0.4746], ["Ga", 0.3333, 0.6667, 0.4746], ["Ga", 0.3333, 0.1667, 0.4746], ["Ga", 0.5, 0.5, 0.4746], ["Ga", 0.6667, 0.8333, 0.4746], ["Ga", 0.5, 0.0, 0.4746], ["Ga", 0.6667, 0.3333, 0.4746], ["Ga", 0.8333, 0.6667, 0.4746], ["Ga", 0.8333, 0.1667, 0.4746], ["N", 0.1667, 0.6667, 0.4613], ["N", 0.3333, 1.0, 0.4613], ["N", 0.1667, 0.1667, 0.4613], ["N", 0.3333, 0.5, 0.4613], ["N", 0.5, 0.8333, 0.4613], ["N", 0.5, 0.3333, 0.4613], ["N", 0.6667, 0.6667, 0.4613], ["N", 0.8333, 1.0, 0.4613], ["N", 0.6667, 0.1667, 0.4613], ["N", 0.8333, 0.5, 0.4613], ["N", 0.0, 0.8333, 0.4613], ["N", 1.0, 0.3333, 0.4613], ["Ga", 0.1667, 0.6667, 0.4207], ["Ga", 0.3333, 1.0, 0.4207], ["Ga", 0.1667, 0.1667, 0.4207], ["Ga", 0.3333, 0.5, 0.4207], ["Ga", 0.5, 0.8333, 0.4207], ["Ga", 0.5, 0.3333, 0.4207], ["Ga", 0.6667, 0.6667, 0.4207], ["Ga", 0.8333, 1.0, 0.4207], ["Ga", 0.6667, 0.1667, 0.4207], ["Ga", 0.8333, 0.5, 0.4207], ["Ga", 0.0, 0.8333, 0.4207], ["Ga", 1.0, 0.3333, 0.4207], ["N", 0.0, 0.5, 0.4074], ["N", 0.1667, 0.8333, 0.4074], ["N", 0.0, 0.0, 0.4074], ["N", 0.1667, 0.3333, 0.4074], ["N", 0.3333, 0.6667, 0.4074], ["N", 0.3333, 0.1667, 0.4074], ["N", 0.5, 0.5, 0.4074], ["N", 0.6667, 0.8333, 0.4074], ["N", 0.5, 0.0, 0.4074], ["N", 0.6667, 0.3333, 0.4074], ["N", 0.8333, 0.6667, 0.4074], ["N", 0.8333, 0.1667, 0.4074], ["Ga", 0.0, 0.5, 0.3668], ["Ga", 0.1667, 0.8333, 0.3668], ["Ga", 0.0, 0.0, 0.3668], ["Ga", 0.1667, 0.3333, 0.3668], ["Ga", 0.3333, 0.6667, 0.3668], ["Ga", 0.3333, 0.1667, 0.3668], ["Ga", 0.5, 0.5, 0.3668], ["Ga", 0.6667, 0.8333, 0.3668], ["Ga", 0.5, 0.0, 0.3668], ["Ga", 0.6667, 0.3333, 0.3668], ["Ga", 0.8333, 0.6667, 0.3668], ["Ga", 0.8333, 0.1667, 0.3668], ["N", 0.1667, 0.6667, 0.3535], ["N", 0.3333, 1.0, 0.3535], ["N", 0.1667, 0.1667, 0.3535], ["N", 0.3333, 0.5, 0.3535], ["N", 0.5, 0.8333, 0.3535], ["N", 0.5, 0.3333, 0.3535], ["N", 0.6667, 0.6667, 0.3535], ["N", 0.8333, 1.0, 0.3535], ["N", 0.6667, 0.1667, 0.3535], ["N", 0.8333, 0.5, 0.3535], ["N", 0.0, 0.8333, 0.3535], ["N", 1.0, 0.3333, 0.3535], ["H", 0.3333, 1.0, 0.3323], ["H", 0.1667, 0.1667, 0.3323], ["H", 0.3333, 0.5, 0.3323], ["H", 0.5, 0.8333, 0.3323], ["H", 0.6667, 0.6667, 0.3323], ["H", 0.6667, 0.1667, 0.3323], ["H", 0.8333, 0.5, 0.3323], ["H", 0.0, 0.8333, 0.3323], ["H", 1.0, 0.3333, 0.3323], ["Ga", 0.0009, 0.5022, 0.0025], ["Ga", 0.1624, 0.8304, 0.0012], ["Ga", 0.0014, 0.9979, 0.0006], ["Ga", 0.168, 0.3322, 0.0021], ["Ga", 0.328, 0.6657, 0.9998], ["Ga", 0.3345, 0.1659, 0.0001], ["Ga", 0.498, 0.5024, 0.9989], ["Ga", 0.6662, 0.8336, 0.0002], ["Ga", 0.4993, 0.0022, 0.9997], ["Ga", 0.6719, 0.3337, 0.9987], ["Ga", 0.8311, 0.6689, 0.9968], ["Ga", 0.8323, 0.1635, 0.0007], ["N", 0.1669, 0.6659, 0.0149], ["N", 0.332, 0.9981, 0.013], ["N", 0.1692, 0.166, 0.0143], ["N", 0.333, 0.503, 0.0136], ["N", 0.4971, 0.8328, 0.012], ["N", 0.5029, 0.3353, 0.0119], ["N", 0.6656, 0.6675, 0.0128], ["N", 0.8337, 0.9991, 0.0135], ["N", 0.6668, 0.1662, 0.0138], ["N", 0.8334, 0.5034, 0.0128], ["N", 0.9958, 0.8289, 0.0136], ["N", 0.9989, 0.3319, 0.0132], ["Ga", 0.1672, 0.6668, 0.0547], ["Ga", 0.3333, 0.9998, 0.0537], ["Ga", 0.1672, 0.1661, 0.0543], ["Ga", 0.3341, 0.5011, 0.0539], ["Ga", 0.4995, 0.8333, 0.0533], ["Ga", 0.5008, 0.334, 0.053], ["Ga", 0.6672, 0.6667, 0.0533], ["Ga", 0.8336, 0.9999, 0.0539], ["Ga", 0.6666, 0.167, 0.0539], ["Ga", 0.8326, 0.5011, 0.0534], ["Ga", 0.9985, 0.8318, 0.0537], ["Ga", 0.9997, 0.3328, 0.0541], ["N", 0.0, 0.5, 0.0672], ["N", 0.1667, 0.8333, 0.0672], ["N", 0.0, 0.0, 0.0672], ["N", 0.1667, 0.3333, 0.0672], ["N", 0.3333, 0.6667, 0.0672], ["N", 0.3333, 0.1667, 0.0672], ["N", 0.5, 0.5, 0.0672], ["N", 0.6667, 0.8333, 0.0672], ["N", 0.5, 0.0, 0.0672], ["N", 0.6667, 0.3333, 0.0672], ["N", 0.8333, 0.6667, 0.0672], ["N", 0.8333, 0.1667, 0.0672], ["Ga", 0.0, 0.5, 0.1078], ["Ga", 0.1667, 0.8333, 0.1078], ["Ga", 0.0, 0.0, 0.1078], ["Ga", 0.1667, 0.3333, 0.1078], ["Ga", 0.3333, 0.6667, 0.1078], ["Ga", 0.3333, 0.1667, 0.1078], ["Ga", 0.5, 0.5, 0.1078], ["Ga", 0.6667, 0.8333, 0.1078], ["Ga", 0.5, 0.0, 0.1078], ["Ga", 0.6667, 0.3333, 0.1078], ["Ga", 0.8333, 0.6667, 0.1078], ["Ga", 0.8333, 0.1667, 0.1078], ["N", 0.1667, 0.6667, 0.1211], ["N", 0.3333, 1.0, 0.1211], ["N", 0.1667, 0.1667, 0.1211], ["N", 0.3333, 0.5, 0.1211], ["N", 0.5, 0.8333, 0.1211], ["N", 0.5, 0.3333, 0.1211], ["N", 0.6667, 0.6667, 0.1211], ["N", 0.8333, 1.0, 0.1211], ["N", 0.6667, 0.1667, 0.1211], ["N", 0.8333, 0.5, 0.1211], ["N", 0.0, 0.8333, 0.1211], ["N", 1.0, 0.3333, 0.1211], ["Ga", 0.1667, 0.6667, 0.1617], ["Ga", 0.3333, 1.0, 0.1617], ["Ga", 0.1667, 0.1667, 0.1617], ["Ga", 0.3333, 0.5, 0.1617], ["Ga", 0.5, 0.8333, 0.1617], ["Ga", 0.5, 0.3333, 0.1617], ["Ga", 0.6667, 0.6667, 0.1617], ["Ga", 0.8333, 1.0, 0.1617], ["Ga", 0.6667, 0.1667, 0.1617], ["Ga", 0.8333, 0.5, 0.1617], ["Ga", 0.0, 0.8333, 0.1617], ["Ga", 1.0, 0.3333, 0.1617], ["N", 0.0, 0.5, 0.175], ["N", 0.1667, 0.8333, 0.175], ["N", 0.0, 0.0, 0.175], ["N", 0.1667, 0.3333, 0.175], ["N", 0.3333, 0.6667, 0.175], ["N", 0.3333, 0.1667, 0.175], ["N", 0.5, 0.5, 0.175], ["N", 0.6667, 0.8333, 0.175], ["N", 0.5, 0.0, 0.175], ["N", 0.6667, 0.3333, 0.175], ["N", 0.8333, 0.6667, 0.175], ["N", 0.8333, 0.1667, 0.175], ["Ga", 0.0, 0.5, 0.2157], ["Ga", 0.1667, 0.8333, 0.2157], ["Ga", 0.0, 0.0, 0.2157], ["Ga", 0.1667, 0.3333, 0.2157], ["Ga", 0.3333, 0.6667, 0.2157], ["Ga", 0.3333, 0.1667, 0.2157], ["Ga", 0.5, 0.5, 0.2157], ["Ga", 0.6667, 0.8333, 0.2157], ["Ga", 0.5, 0.0, 0.2157], ["Ga", 0.6667, 0.3333, 0.2157], ["Ga", 0.8333, 0.6667, 0.2157], ["Ga", 0.8333, 0.1667, 0.2157], ["N", 0.1667, 0.6667, 0.229], ["N", 0.3333, 1.0, 0.229], ["N", 0.1667, 0.1667, 0.229], ["N", 0.3333, 0.5, 0.229], ["N", 0.5, 0.8333, 0.229], ["N", 0.5, 0.3333, 0.229], ["N", 0.6667, 0.6667, 0.229], ["N", 0.8333, 1.0, 0.229], ["N", 0.6667, 0.1667, 0.229], ["N", 0.8333, 0.5, 0.229], ["N", 0.0, 0.8333, 0.229], ["N", 1.0, 0.3333, 0.229], ["H", 0.3333, 1.0, 0.2501], ["H", 0.1667, 0.1667, 0.2501], ["H", 0.3333, 0.5, 0.2501], ["H", 0.5, 0.8333, 0.2501], ["H", 0.6667, 0.6667, 0.2501], ["H", 0.6667, 0.1667, 0.2501], ["H", 0.8333, 0.5, 0.2501], ["H", 0.0, 0.8333, 0.2501], ["H", 1.0, 0.3333, 0.2501], ["Ga", 0.3245, 0.4844, 0.9445], ["O", 0.4714, 0.319, 0.6765], ["N", 0.0974, 0.6789, 0.916], ["O", 0.6761, 0.383, 0.7239], ["O", 0.2876, 0.6244, 0.623], ["Ga", 0.741, 0.7836, 0.9374], ["N", 0.4523, 0.0367, 0.7876], ["O", 0.2235, 0.8361, 0.6196], ["N", 0.8696, 0.2414, 0.8266], ["O", 0.7098, 0.0178, 0.6533], ["Si", 0.9059, 0.2724, 0.7907], ["Ga", 0.5415, 0.9632, 0.8096], ["Ga", 0.8306, 0.4136, 0.7468], ["O", 0.015, 0.4395, 0.7944], ["O", 0.8422, 0.9187, 0.846], ["N", 0.157, 0.3177, 0.6257], ["O", 0.013, 0.714, 0.657], ["O", 0.4706, 0.5828, 0.8566], ["Ga", 0.7247, 0.5143, 0.8024], ["O", 0.3952, 0.6152, 0.808], ["Ga", 0.7063, 0.2422, 0.8409], ["N", 0.6158, 0.0366, 0.848], ["O", 0.5153, 0.0248, 0.9609], ["O", 0.844, 0.6816, 0.8565], ["O", 0.9877, 0.5121, 0.6196], ["O", 0.4622, 0.4575, 0.6209], ["O", 0.445, 0.423, 0.7239], ["Ga", 0.4991, 0.1761, 0.9426], ["O", 0.0273, 0.987, 0.6184], ["O", 0.1947, 0.8188, 0.756], ["Ga", 0.3377, 0.3042, 0.7581], ["Si", 0.0603, 0.1467, 0.6908], ["O", 0.667, 0.9192, 0.7965], ["O", 0.4955, 0.1011, 0.9054], ["Ga", 0.76, 0.6838, 0.888], ["N", 0.8169, 0.803, 0.6703], ["Si", 0.1898, 0.9731, 0.8471], ["N", 0.6127, 0.3243, 0.8191], ["O", 0.939, 0.3561, 0.913], ["Si", 0.4393, 0.2762, 0.8335], ["O", 0.7335, 0.3309, 0.8749], ["Ga", 0.9537, 0.8377, 0.6437], ["O", 0.1096, 0.1759, 0.9159], ["O", 0.5204, 0.3474, 0.768], ["O", 0.9545, 0.1566, 0.877], ["Ga", 0.1699, 0.1503, 0.6352], ["Ga", 0.6248, 0.5123, 0.7413], ["Si", 0.8849, 0.8076, 0.8345], ["Ga", 0.5276, 0.9565, 0.6964], ["N", 0.0517, 0.5452, 0.8627], ["O", 0.5236, 0.3436, 0.9222], ["O", 0.0889, 0.511, 0.6667], ["Ga", 0.9986, 0.0246, 0.8922], ["O", 0.6721, 0.3944, 0.6173], ["Ga", 0.9099, 0.4784, 0.8887], ["O", 0.3886, 0.7725, 0.8866], ["O", 0.6067, 0.6682, 0.9078], ["Ga", 0.5055, 0.3239, 0.638], ["N", 0.807, 0.6676, 0.9569], ["O", 0.2821, 0.6383, 0.9603], ["Ga", 0.8219, 0.0751, 0.8478], ["N", 0.9365, 0.0614, 0.7175], ["Ga", 0.8667, 0.2003, 0.7113], ["N", 0.2658, 0.4801, 0.9088], ["Ga", 0.6579, 0.3025, 0.6902], ["Si", 0.1453, 0.6529, 0.9483], ["O", 0.6058, 0.7706, 0.6212], ["Ga", 0.5758, 0.2251, 0.7828], ["Si", 0.401, 0.5982, 0.7745], ["O", 0.8043, 0.5541, 0.9077], ["O", 0.0249, 0.9984, 0.9636], ["O", 0.7634, 0.2622, 0.774], ["O", 0.4322, 0.9267, 0.7285], ["Ga", 0.6715, 0.8345, 0.6557], ["O", 0.6705, 0.8611, 0.9616], ["Ga", 0.3303, 0.4935, 0.6378], ["Ga", 0.0157, 0.3432, 0.6453], ["O", 0.3149, 0.1121, 0.8301], ["O", 0.6807, 0.144, 0.7033], ["N", 0.3423, 0.1525, 0.6247], ["Ga", 0.7822, 0.8611, 0.7072], ["Si", 0.3796, 0.3803, 0.6932], ["O", 0.2492, 0.8725, 0.8567], ["Ga", 0.1682, 0.1554, 0.9493], ["O", 0.0506, 0.8853, 0.826], ["N", 0.892, 0.8462, 0.9104], ["Ga", 0.7169, 0.8003, 0.7827], ["N", 0.7561, 0.6897, 0.7227], ["Ga", 0.8394, 0.6526, 0.6905], ["O", 0.8287, 0.2261, 0.6213], ["Ga", 0.0633, 0.5464, 0.7058], ["Si", 0.3055, 0.7803, 0.7399], ["Ga", 0.424, 0.619, 0.8902], ["O", 0.1379, 0.0227, 0.8732], ["O", 0.3787, 0.4985, 0.6737], ["O", 0.7717, 0.7072, 0.8097], ["O", 0.6123, 0.8437, 0.6935], ["Ga", 0.8397, 0.5334, 0.6357], ["O", 0.3342, 0.1549, 0.961], ["Si", 0.6764, 0.1234, 0.6381], ["Ga", 0.0174, 0.069, 0.7569], ["O", 0.4031, 0.3849, 0.8183], ["Ga", 0.5277, 0.9656, 0.8848], ["O", 0.7698, 0.4822, 0.6712], ["O", 0.4923, 0.5237, 0.961], ["O", 0.6223, 0.2134, 0.6556], ["O", 0.2966, 0.4392, 0.7659], ["Ga", 0.1444, 0.6642, 0.6414], ["N", 0.9456, 0.3811, 0.724], ["O", 0.4604, 0.312, 0.8656], ["O", 0.0099, 0.5044, 0.963], ["N", 0.6891, 0.332, 0.9588], ["O", 0.8454, 0.6857, 0.6178], ["O", 0.0937, 0.0579, 0.6684], ["Ga", 0.3662, 0.9966, 0.6384], ["O", 0.1932, 0.3252, 0.9644], ["O", 0.2158, 0.2646, 0.7008], ["N", 0.2086, 0.1133, 0.7601], ["Ga", 0.0881, 0.3216, 0.8993], ["O", 0.3986, 0.9275, 0.6689], ["O", 0.8245, 0.1642, 0.9615], ["O", 0.9525, 0.1716, 0.7759], ["O", 0.9786, 0.2239, 0.6761], ["Ga", 0.2834, 0.9974, 0.7697], ["Ga", 0.6624, 0.0108, 0.9445], ["O", 0.9746, 0.6565, 0.7155], ["O", 0.6638, 0.9755, 0.9087], ["O", 0.2384, 0.6694, 0.7151], ["Ga", 0.5592, 0.2788, 0.89], ["Ga", 0.05, 0.4367, 0.8328], ["O", 0.538, 0.0419, 0.6172], ["Ga", 0.9667, 0.7373, 0.9285], ["O", 0.143, 0.7822, 0.9645], ["O", 0.5671, 0.638, 0.7674], ["Ga", 0.1939, 0.7146, 0.879], ["Si", 0.3628, 0.4981, 0.8319], ["O", 0.3703, 0.7154, 0.7622], ["O", 0.8978, 0.8754, 0.7655], ["Ga", 0.858, 0.3358, 0.9468], ["Ga", 0.6758, 0.4851, 0.9411], ["O", 0.2009, 0.4147, 0.8406], ["Ga", 0.9113, 0.7203, 0.7474], ["N", 0.809, 0.5498, 0.7678]]}, "definitions": "The barrier for holes is the channel's valence edge less the insulator's, and that for electrons is the insulator's conduction edge less the channel's. By our own rule, the glass's valence edge passes over one filled level for every 20 anions, which in oxides usually puts it 0.2 to 0.7 eV under the highest, and with nitrogen can put it further. Its conduction edge passes over up to as many empty levels that are spread over fewer than ten atoms.", "run_times": ["r²SCAN and HSE06 on the channel's crystal (4 atoms): 11 s on 16 vCPUs (Intel Xeon).", "melt, quench and vibrations of the glass with PET-MAD, 6 runs (125 atoms): 1,916 to 2,799 s each on 4 vCPUs (AMD EPYC).", "r²SCAN relaxation of the glass in the DFT code, 6 runs (125 atoms): 270 to 774 s each on 16 vCPUs (AMD EPYC, Intel Xeon).", "levels of the glass in the DFT code, once with HSE06 and twice with dielectric-dependent PBE0, 6 runs (125 atoms): 382 to 780 s each on 16 vCPUs (AMD EPYC).", "melt and quench of the insulator on the channel with PET-MAD, 10 runs (311 atoms): 1,179 to 1,653 s each on 16 vCPUs (AMD EPYC).", "r²SCAN relaxation of the stack in the DFT code, 10 runs (401 atoms): 376 to 906 s each on 16 vCPUs (AMD EPYC, Intel Xeon)."]}